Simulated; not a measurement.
{"title": "On fluorinated α-Al₂O₃(0001), with 15.3 F per nm², one Al atom takes 2 acnac in exchange for the surface's halide", "sort": "ligand exchange", "process": "A model of a step in thermal atomic layer etching. Materials and reagents are varied systematically, so this pair needn't be a known or workable etch.", "surface": "fluorinated α-Al₂O₃(0001), with 15.3 F per nm². The reacting atom is one of the top Al atoms, chosen for its bonds to F. It starts with 3 O and 3 F as neighbours, of which no F is terminal.", "notation": "Each energy is that of its equation's right side less the left, so it's negative where energy is released. What isn't in square brackets is a gas. acnac is 4-iminopent-2-en-2-olate.", "series": [{"series": "On fluorides and fluorinated surfaces, a metal atom takes 2 acnac in exchange for the surface's halide", "what_changes": "the surface", "here": "fluorinated α-Al₂O₃(0001), with 15.3 F per nm²"}, {"series": "On fluorinated α-Al₂O₃(0001), with 15.3 F per nm², one Al atom takes 2 of an anionic ligand in exchange for the surface's halide", "what_changes": "the ligand", "here": "acnac"}, {"series": "On fluorinated α-Al₂O₃(0001), with 15.3 F per nm², one Al atom takes one acnac after another", "what_changes": "their number", "here": 2}], "method": {"slab": "The slab was cut from the bulk crystal, with 4 Al–O₃–Al layers, of which the lowest is held. Each outer Al and its three O were replaced by three F. Its back has the same ending, which is held too. For this record DFT relaxed all but the 28 held atoms of the slab's 126 (Al₄₂O₄₂F₄₂), in a periodic cell of 12.58 by 12.58 Å at 120° (1.37 nm²) that is 25 Å high.", "dft": "Plane-wave PAW DFT in our DFT code, with a cutoff of 570 eV (around which the plane waves fade out), the Γ point alone, Gaussian smearing of 0.02 eV and a dipole correction. Each gas is one molecule in a box, at the same cutoff. Structures were converged on r²SCAN+rVV10's own forces, to 0.03 eV/Å unless a doubt says otherwise, by our optimiser, in which a learned potential only chooses the next point. Each energy is then a single point with a search for lower electronic states, magnetic ones included. The values in HSE06-D3(BJ), rev-vdW-DF2, RPBE and ωB97M-V are such single points on r²SCAN+rVV10's structures, and not those methods' own minima or saddles. RPBE has no dispersion term, so can put a state that dispersion binds, as it does a large adsorbed molecule, far too high.", "search": "Each changed surface was searched with the potential PET-MAD-S 1.6, learned from r²SCAN without spin, with D3(BJ) added, in 144 to 480 relaxations from random starts, short hot dynamics, ligands placed anew and hops of anions. Only forms in which every ligand is whole and bonded to the reacting atom, and no other metal atom has moved by over 1.6 Å, were counted. Those counts include a deeper search, from new starts and with more moves of anions, for the surface with 2 acnac on its Al atom and 2 F fewer and the surface without its Al atom and 3 F. The vacancy was also searched without the limit on moves, which gained 0.1 eV at most. More starts were then made from these states' forms and their relatives' (with other ligands, or more or fewer, on this slab or a like one), and most were first relaxed and ranked with a second learned potential. Such a start led DFT to the given form of [the surface with 1 acnac on its Al atom and 1 F fewer]. This record's counts and times leave out that ranking, and the starts that weren't kept. Molecules' shapes and spins were searched with the learned potential OrbMol-v2. DFT relaxed the lowest one or few of each, and its own lowest is given. A lower form may exist."}, "known_errors": ["This sort missed our check against the temperatures at which chlorosilanes and TiCl₄ begin to etch fluoride powders, which tests only an order. Over 17 cases, the energy of an atom's whole removal from one flat face in r²SCAN+rVV10 put 28 of 38 like pairs (74%) in the measured order, where the mark was 75% and chance gives 50%. Those cases rest on seven slabs, and no other ligand or sort of surface was tested.", "A search with twice the effort and another seed led DFT to a form of one of the changed surfaces over 0.1 eV lower in 11 of 46 repeated cases (by up to 1.33 eV). Those repeats were made without any deeper search. On halides, slabs with 1.5 to 2.1 times the atoms changed 12 cases' energies by 0.076 eV on average (2.1% of their mean size), and by at most 0.22. VASP, on the same structures and where it found the same total moments, changed 26 cases' energies by 0.035 eV on average (1.3% of their mean size), and by at most 0.18. A finer k-mesh changed 24 cases' energies by 0.007 eV on average (0.2% of their mean size), and by at most 0.08.", "With two or more ligands on the atom, one search alone can miss a far lower form. ", "Molecules and crystals passed our check of the changes between like cases, against measured or tabulated enthalpies, which include the vibrations that these energies lack. r²SCAN+rVV10's mean errors, with their shares of the enthalpies' mean size, were 0.17 eV (5%) for 19 sublimations of halides, 0.10 eV (9%) for 13 gaseous dimers and adducts, 0.31 eV (33%) for 9 gas reactions that each exchange two to four F for Cl (half of it from InF₃ alone) and 0.33 eV (35%) for 4 reactions that form gaseous acetylacetonates. In the first two groups its values mostly lie above the enthalpies. On r²SCAN+rVV10's structures the four shares were 4, 8, 50 and 52% in HSE06-D3(BJ); 11, 10, 39 and 46% in rev-vdW-DF2; 43, 42, 41 and 53% in RPBE; 4, 5, 35 and 24% in ωB97M-V.", "Energies are electronic ones, extrapolated to no smearing, with no zero-point, thermal or entropy terms and no spin–orbit coupling. They hold for this slab and coverage, and the slab's size wasn't varied for this case.", "These are differences between minima. No barrier was calculated, nor any decomposition of the ligands, and each gas is the one written molecule, though some would condense or form larger ones."], "doubts": ["Its metal atoms are sixfold, under a closed layer of bridging F, so it's probably far less reactive than a rough fluorinated surface.", "Some of these results are doubtful; see the notes after them."], "values": [{"quantity": "energy to take up the last ligand from its acid", "definition": "[the surface with 1 acnac on its Al atom and 1 F fewer] + Hacnac → [the surface with 2 acnac on its Al atom and 2 F fewer] + HF", "eV": {"r²SCAN+rVV10": 0.21, "HSE06-D3(BJ)": -0.07, "rev-vdW-DF2": 0.11, "RPBE": 0.92, "ωB97M-V": 0.04}, "agreement": "The 4 methods with dispersion disagree on the sign, and span 0.28 eV, or 133% of r²SCAN+rVV10's value. RPBE, without dispersion, has the same sign as r²SCAN+rVV10."}, {"quantity": "energy for the atom to leave with its ligands", "definition": "[the surface with 2 acnac on its Al atom and 2 F fewer] → [the surface without its Al atom and 3 F] + AlF(acnac)₂", "eV": {"r²SCAN+rVV10": 2.3, "HSE06-D3(BJ)": 2.39, "rev-vdW-DF2": 1.99, "RPBE": 0.13, "ωB97M-V": 2.41}, "agreement": "The 4 methods with dispersion agree on the sign, and span 0.42 eV, or 18% of r²SCAN+rVV10's value. RPBE, without dispersion, has the same sign as r²SCAN+rVV10."}, {"quantity": "energy for the atom to leave as its plain halide", "definition": "[the starting surface] → [the surface without its Al atom and 3 F] + AlF₃", "eV": {"r²SCAN+rVV10": 4.86, "HSE06-D3(BJ)": 4.6, "rev-vdW-DF2": 4.01, "RPBE": 2.45, "ωB97M-V": 4.67}, "agreement": "The 4 methods with dispersion agree on the sign, and span 0.85 eV, or 17% of r²SCAN+rVV10's value. RPBE, without dispersion, has the same sign as r²SCAN+rVV10."}, {"quantity": "energy of the whole removal from this site", "definition": "[the starting surface] + 2 Hacnac → [the surface without its Al atom and 3 F] + AlF(acnac)₂ + 2 HF", "eV": {"r²SCAN+rVV10": 3.96, "HSE06-D3(BJ)": 3.7, "rev-vdW-DF2": 3.32, "RPBE": 2.14, "ωB97M-V": 3.77}, "agreement": "The 4 methods with dispersion agree on the sign, and span 0.64 eV, or 16% of r²SCAN+rVV10's value. RPBE, without dispersion, has the same sign as r²SCAN+rVV10."}], "notes": ["With 1 acnac, 1 of the surface's own O has changed site. That state's energy includes this, on which the methods can differ much.", "With 1 acnac, the Al atom has moved 2.5 Å from its site, and is already partly removed.", "In the search for the surface with 2 acnac on its Al atom and 2 F fewer, the learned potential met a form 0.13 eV below its own lowest, in which a ligand was no longer bonded to the reacting atom, and which DFT didn't calculate. That form was passed over, so the state may be metastable.", "With 2 acnac, the Al atom has moved 3.0 Å from its site, and is already partly removed."], "states": {"about": "All of these are r²SCAN+rVV10's, unless a key names another method. An atom's number is its place in the cell, and a bonded neighbour is any atom within about 1.3 times the sum of the covalent radii. A slab's gap and edges are those of the whole thin slab at its k-points, surface states and underside included, so they aren't the material's own. Where a molecule has no bound empty level, its LUMO is a state of its box. The dipole is the whole cell's, and is positive where its positive end is on top. Numbers differ from state to state. Positions are those of the reacting atom, its ligands and their bonded neighbours, or of the atoms around a vacancy, with the vacuum along +z.", "each": [{"state": "the starting surface", "formula": "Al₄₂O₄₂F₄₂", "bonded_neighbours_Å": {"Al104": "F113 1.76, F116 1.76, F120 1.76, O79 1.92, O74 1.92, O73 1.92"}, "bonds_that_tie_it_to_the_surface_Å": {"Al104": [1.76, 1.76, 1.76, 1.92, 1.92, 1.92]}, "bader_charges_e": {"Al104": 2.62}, "gap_eV": {"r²SCAN+rVV10": 7.71, "HSE06-D3(BJ)": 8.7}, "band_edges_from_the_vacuum_eV": {"r²SCAN+rVV10": {"highest_filled": -9.32, "lowest_empty": -1.61}, "HSE06-D3(BJ)": {"highest_filled": -10.19, "lowest_empty": -1.5}}, "dipole_e_Å": -0.04, "positions_Å": "O73 1.11 0.96 10.24; O74 0.28 -1.44 10.24; O79 -1.39 0.48 10.24; Al104 0.00 0.00 11.48; F113 1.52 -0.31 12.31; F116 -1.03 -1.15 12.31; F120 -0.49 1.47 12.31"}, {"state": "the surface with 1 acnac on its Al atom and 1 F fewer", "formula": "Al₄₂C₅H₈NO₄₃F₄₁", "other_starts_relaxed_by_dft_lie_higher_by_eV": [0.17, 0.18, 0.18, 0.66], "bonded_neighbours_Å": {"Al104": "F113 1.77, F116 1.89, O74 1.77, O126 1.80, N132 1.88"}, "bonds_that_tie_it_to_the_surface_Å": {"Al104": [1.77, 1.77, 1.89]}, "ligands'_bonds_to_metal_atoms_Å": ["acnac: O126–Al104 1.80, N132–Al104 1.88"], "rise_from_its_starting_place_Å": 1.85, "bader_charges_e": {"Al104": 2.6, "O126": -1.35, "N132": -1.46, "sum over the ligands": -0.8}, "gap_eV": {"r²SCAN+rVV10": 3.77, "HSE06-D3(BJ)": 4.58}, "dipole_e_Å": 1.2}, {"state": "the surface with 2 acnac on its Al atom and 2 F fewer", "formula": "Al₄₂C₁₀H₁₆N₂O₄₄F₄₀", "other_starts_relaxed_by_dft_lie_higher_by_eV": [0.1, 0.31], "bonded_neighbours_Å": {"Al104": "F115 1.78, O125 1.83, O140 1.84, N131 1.91, N146 1.91"}, "bonds_that_tie_it_to_the_surface_Å": {"Al104": [1.78]}, "ligands'_bonds_to_metal_atoms_Å": ["acnac: O125–Al104 1.83, N131–Al104 1.91", "acnac: O140–Al104 1.84, N146–Al104 1.91"], "rise_from_its_starting_place_Å": 2.77, "bader_charges_e": {"Al104": 2.59, "O125": -1.36, "N131": -1.44, "O140": -1.36, "N146": -1.44, "sum over the ligands": -1.61}, "gap_eV": {"r²SCAN+rVV10": 3.52, "HSE06-D3(BJ)": 4.34}, "band_edges_from_the_vacuum_eV": {"r²SCAN+rVV10": {"highest_filled": -5.41, "lowest_empty": -1.89}, "HSE06-D3(BJ)": {"highest_filled": -5.87, "lowest_empty": -1.53}}, "dipole_e_Å": 1.25, "positions_Å": "Al104 -0.80 -0.97 14.25; F115 -1.02 -1.16 12.49; O125 -1.05 -2.68 14.84; C126 -2.13 -3.34 15.12; C127 -1.97 -4.81 15.26; C128 -3.37 -2.73 15.27; C129 -3.56 -1.34 15.13; C130 -4.93 -0.80 15.34; N131 -2.57 -0.54 14.80; H132 -1.17 -5.03 15.98; H133 -2.89 -5.30 15.57; H134 -1.65 -5.22 14.30; H135 -4.23 -3.35 15.51; H136 -5.26 -0.98 16.37; H137 -4.98 0.27 15.14; H138 -5.64 -1.31 14.68; H139 -2.86 0.43 14.71; O140 -0.45 0.83 14.36; C141 0.58 1.48 14.80; C142 0.37 2.94 15.04; C143 1.79 0.88 15.08; C144 2.02 -0.49 14.91; C145 3.38 -1.04 15.24; N146 1.07 -1.31 14.51; H147 1.28 3.52 14.84; H148 -0.44 3.32 14.43; H149 0.10 3.09 16.09; H150 2.61 1.51 15.41; H151 4.16 -0.33 14.95; H152 3.45 -1.19 16.32; H153 3.55 -1.99 14.75; H154 1.37 -2.27 14.43"}, {"state": "Hacnac", "formula": "C₅H₉NO", "bonded_neighbours_Å": {"H1": "N8 1.02"}, "bader_charges_e": {"H1": 0.51, "O2": -1.21, "N8": -1.28}}, {"state": "HF", "formula": "HF", "bonded_neighbours_Å": {"H1": "F2 0.92"}, "bader_charges_e": {"H1": 0.72, "F2": -0.72}}, {"state": "the surface without its Al atom and 3 F", "formula": "Al₄₁O₄₂F₃₉", "bonded_neighbours_Å": {"O74": "Al96 1.75, Al70 1.79, Al62 1.88", "O79": "Al92 1.75, Al69 1.79, Al62 1.88", "O73": "Al95 1.75, Al67 1.79, Al62 1.88", "Al96": "O74 1.75, O78 1.82, O83 1.86, F112 1.85, F118 1.86", "Al92": "O79 1.75, O76 1.82, O82 1.86, F106 1.85, F116 1.86", "Al95": "O73 1.75, O81 1.82, O88 1.86, F115 1.85, F111 1.86", "F116": "Al103 1.78, Al92 1.86", "F111": "Al99 1.78, Al95 1.86"}, "gap_eV": {"r²SCAN+rVV10": 6.72, "HSE06-D3(BJ)": 7.78}, "dipole_e_Å": 0.28, "positions_Å": "O73 7.45 11.89 10.23; O74 6.58 9.39 10.23; O79 4.84 11.39 10.23; Al92 4.46 12.93 10.98; Al95 8.96 11.46 10.98; Al96 5.44 8.29 10.98; F111 8.82 12.80 12.26; F116 3.37 12.13 12.26"}, {"state": "AlF(acnac)₂", "formula": "AlC₁₀H₁₆N₂O₂F", "other_starts_relaxed_by_dft_lie_higher_by_eV": [0.16], "bonded_neighbours_Å": {"Al1": "F2 1.68, O18 1.88, O3 1.89, N9 1.91, N24 1.91"}, "bader_charges_e": {"Al1": 2.59, "F2": -0.89, "O3": -1.34, "N9": -1.43, "O18": -1.34, "N24": -1.43}, "homo_lumo_gap_eV": {"r²SCAN+rVV10": 3.5, "HSE06-D3(BJ)": 4.29}, "positions_Å": "Al1 11.15 9.65 7.93; F2 11.58 9.09 6.41; O3 9.51 8.74 8.06; C4 8.31 9.14 7.83; C5 7.27 8.07 7.79; C6 7.97 10.47 7.64; C7 8.91 11.51 7.71; C8 8.44 12.93 7.53; N9 10.19 11.30 7.91; H10 7.27 7.53 8.74; H11 6.27 8.46 7.60; H12 7.53 7.34 7.01; H13 6.93 10.72 7.46; H14 8.88 13.57 8.29; H15 8.77 13.30 6.56; H16 7.35 13.01 7.58; H17 10.74 12.15 7.94; O18 12.68 10.71 8.22; C19 13.76 10.46 8.86; C20 14.88 11.44 8.66; C21 13.92 9.37 9.71; C22 12.90 8.44 9.96; C23 13.15 7.32 10.91; N24 11.72 8.52 9.36; H25 14.53 12.44 8.94; H26 15.76 11.19 9.25; H27 15.14 11.47 7.60; H28 14.86 9.24 10.22; H29 12.27 7.12 11.52; H30 13.37 6.41 10.35; H31 14.00 7.52 11.57; H32 11.08 7.79 9.65"}, {"state": "AlF₃", "formula": "AlF₃", "bonded_neighbours_Å": {"Al1": "F4 1.63, F3 1.63, F2 1.63"}, "bader_charges_e": {"Al1": 2.6, "F4": -0.87}}]}, "notes_on_the_results": {"doubts": ["In the surface with 2 acnac on its Al atom and 2 F fewer the ligands come within 3.0 Å of their periodic images, so its energy is that of a crowded layer."]}, "run_times": ["r²SCAN+rVV10 relaxation in our DFT code, with the learned potential PET-MAD choosing the steps, 11 runs (122 to 154 atoms): 31 to 544 s each on 16 vCPUs (AMD EPYC, AMD EPYC 9755, Intel Xeon).", "r²SCAN+rVV10 single point in our DFT code, with a search for lower electronic states, 11 runs (122 to 154 atoms): 44 to 204 s each on 16 vCPUs (AMD EPYC, AMD EPYC 9755, Intel Xeon).", "search for low forms with the learned potential PET-MAD and D3(BJ), 7 runs (122 to 154 atoms): 1,333 to 5,121 s each on 16 vCPUs (AMD EPYC, Intel Xeon).", "search for low forms with the learned potential PET-MAD and D3(BJ) (126 atoms): 1,660 s on 32 vCPUs (Intel Xeon).", "rev-vdW-DF2 single point in our DFT code, with a search for lower electronic states, 5 runs (122 to 154 atoms): 33 to 107 s each on 16 vCPUs (AMD EPYC, AMD EPYC 9755, Intel Xeon).", "RPBE single point in our DFT code, with a search for lower electronic states, 5 runs (122 to 154 atoms): 27 to 56 s each on 16 vCPUs (AMD EPYC, AMD EPYC 9755, Intel Xeon 6975P-C).", "HSE06-D3(BJ) single point in our DFT code, with a search for lower electronic states, 3 runs (122 to 126 atoms): 11 to 13 s each on one H200.", "ωB97M-V single point in our DFT code, with a search for lower electronic states, 3 runs (122 to 126 atoms): 25 to 26 s each on one H200.", "HSE06-D3(BJ) single point in our DFT code, with a search for lower electronic states, 2 runs (140 to 154 atoms): 16 to 22 s each on one H100.", "ωB97M-V single point in our DFT code, with a search for lower electronic states, 2 runs (140 to 154 atoms): 27 to 29 s each on one H100.", "search for a molecule's low forms with the learned potential OrbMol-v2, 4 runs (2 to 32 atoms): 16 to 165 s each on 8 vCPUs (AMD EPYC, Intel Xeon).", "r²SCAN+rVV10 relaxation of a molecule in our DFT code, with the learned potential OrbMol-v2 choosing the steps, 5 runs (2 to 32 atoms): 12 to 297 s each on 16 vCPUs (AMD EPYC, Intel Xeon).", "r²SCAN+rVV10 single point of a molecule in our DFT code, with a search for lower electronic states, 3 runs (2 to 16 atoms): 29 to 53 s each on 8 vCPUs (AMD EPYC).", "rev-vdW-DF2 single point of a molecule in our DFT code, with a search for lower electronic states, 3 runs (2 to 16 atoms): 18 to 33 s each on 8 vCPUs (AMD EPYC).", "RPBE single point of a molecule in our DFT code, with a search for lower electronic states, 3 runs (2 to 16 atoms): 9 to 18 s each on 8 vCPUs (AMD EPYC).", "HSE06-D3(BJ) single point of a molecule in our DFT code, with a search for lower electronic states (16 atoms): 19 s on one H200.", "ωB97M-V single point of a molecule in our DFT code, with a search for lower electronic states (16 atoms): 20 s on one H200.", "HSE06-D3(BJ) single point of a molecule in our DFT code, with a search for lower electronic states, 2 runs (2 to 4 atoms): 19 to 20 s each on 8 vCPUs (AMD EPYC).", "ωB97M-V single point of a molecule in our DFT code, with a search for lower electronic states, 2 runs (2 to 4 atoms): 63 to 66 s each on 8 vCPUs (AMD EPYC).", "r²SCAN+rVV10 single point of a molecule in our DFT code, with a search for lower electronic states, 2 runs (32 atoms): 74 to 81 s each on 16 vCPUs (AMD EPYC).", "rev-vdW-DF2 single point of a molecule in our DFT code, with a search for lower electronic states (32 atoms): 97 s on 16 vCPUs (Intel Xeon).", "RPBE single point of a molecule in our DFT code, with a search for lower electronic states (32 atoms): 41 s on 16 vCPUs (Intel Xeon).", "HSE06-D3(BJ) single point of a molecule in our DFT code, with a search for lower electronic states (32 atoms): 14 s on one H100.", "ωB97M-V single point of a molecule in our DFT code, with a search for lower electronic states (32 atoms): 28 s on one H100."]}